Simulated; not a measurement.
{"formula": "Li3Sr3La5O12", "space_group": "Pm", "property": "electric field gradients and quadrupole couplings", "method": {"name": "r²SCAN", "program": "dft", "known_error": "In our tests on 74 crystals, 83 quadrupole couplings of various elements lay typically 10% from the measured ones, and within 25% four times in five, though small ones can be far off."}, "notes": ["The gradients are for atoms at rest. Vzz is the tensor's principal value of largest size. A coupling is the size of eQVzz/h, for the isotope's tabulated quadrupole moment Q (Stone, IAEA, INDC(NDS)-0833, 2021). A site's number counts its element's sites in the structure's order.", "The remaining notes are on the crystal's structure and ground state.", "The gap in r²SCAN is typically 20 to 30% too narrow, by our tests."], "caution": "Some of these results are doubtful; see the notes after them.", "values": {"sites": {"Li1": {"Vzz_1e21_V_per_m2": 0.123, "asymmetry": 0.56, "isotope": "7Li", "quadrupole_coupling_size_MHz": 0.119, "highest_NQR_line_MHz": 0.063}, "Li2": {"Vzz_1e21_V_per_m2": 0.12, "asymmetry": 0.36, "isotope": "7Li", "quadrupole_coupling_size_MHz": 0.116, "highest_NQR_line_MHz": 0.059}, "Li3": {"Vzz_1e21_V_per_m2": -0.146, "asymmetry": 0.56, "isotope": "7Li", "quadrupole_coupling_size_MHz": 0.141, "highest_NQR_line_MHz": 0.074}, "Sr1": {"Vzz_1e21_V_per_m2": 7.29, "asymmetry": 0.35, "isotope": "87Sr", "quadrupole_coupling_size_MHz": 53.8, "highest_NQR_line_MHz": 8.87}, "Sr2": {"Vzz_1e21_V_per_m2": -7.25, "asymmetry": 0.78, "isotope": "87Sr", "quadrupole_coupling_size_MHz": 53.5, "highest_NQR_line_MHz": 8.45}, "Sr3": {"Vzz_1e21_V_per_m2": 4.15, "asymmetry": 0.7, "isotope": "87Sr", "quadrupole_coupling_size_MHz": 30.6, "highest_NQR_line_MHz": 4.9}, "La1": {"Vzz_1e21_V_per_m2": -4.39, "asymmetry": 0.48, "Vzz_axis": "at 58° to its shortest bond (to O)", "isotope": "139La", "quadrupole_coupling_size_MHz": 21.9, "highest_NQR_line_MHz": 4.58}, "La2": {"Vzz_1e21_V_per_m2": -8.11, "asymmetry": 0.92, "Vzz_axis": "at 50° to its shortest bond (to O)", "isotope": "139La", "quadrupole_coupling_size_MHz": 40.4, "highest_NQR_line_MHz": 7.88}, "La3": {"Vzz_1e21_V_per_m2": -14.4, "asymmetry": 0.33, "Vzz_axis": "at 26° to its shortest bond (to O)", "isotope": "139La", "quadrupole_coupling_size_MHz": 71.6, "highest_NQR_line_MHz": 15.2}, "La4": {"Vzz_1e21_V_per_m2": -16.7, "asymmetry": 0.71, "Vzz_axis": "along b", "isotope": "139La", "quadrupole_coupling_size_MHz": 83.4, "highest_NQR_line_MHz": 16.9}, "La5": {"Vzz_1e21_V_per_m2": -9.27, "asymmetry": 0.71, "Vzz_axis": "at 50° to its shortest bond (to O)", "isotope": "139La", "quadrupole_coupling_size_MHz": 46.2, "highest_NQR_line_MHz": 9.37}, "O1": {"Vzz_1e21_V_per_m2": -1.7, "asymmetry": 0.77, "isotope": "17O", "quadrupole_coupling_size_MHz": 1.05, "highest_NQR_line_MHz": 0.289}, "O2": {"Vzz_1e21_V_per_m2": 0.22, "asymmetry": 0.26, "isotope": "17O", "quadrupole_coupling_size_MHz": 0.138, "highest_NQR_line_MHz": 0.041}, "O3": {"Vzz_1e21_V_per_m2": -1.8, "asymmetry": 0.1, "isotope": "17O", "quadrupole_coupling_size_MHz": 1.12, "highest_NQR_line_MHz": 0.334}, "O4": {"Vzz_1e21_V_per_m2": -1.4, "asymmetry": 0.39, "isotope": "17O", "quadrupole_coupling_size_MHz": 0.869, "highest_NQR_line_MHz": 0.253}, "O5": {"Vzz_1e21_V_per_m2": 0.58, "asymmetry": 0.2, "isotope": "17O", "quadrupole_coupling_size_MHz": 0.359, "highest_NQR_line_MHz": 0.107}, "O6": {"Vzz_1e21_V_per_m2": -1.44, "asymmetry": 0.7, "isotope": "17O", "quadrupole_coupling_size_MHz": 0.893, "highest_NQR_line_MHz": 0.248}, "O7": {"Vzz_1e21_V_per_m2": -1.57, "asymmetry": 0.55, "isotope": "17O", "quadrupole_coupling_size_MHz": 0.974, "highest_NQR_line_MHz": 0.277}, "O8": {"Vzz_1e21_V_per_m2": 1.81, "asymmetry": 0.81, "isotope": "17O", "quadrupole_coupling_size_MHz": 1.12, "highest_NQR_line_MHz": 0.306}, "O9": {"Vzz_1e21_V_per_m2": 0.74, "asymmetry": 0.46, "isotope": "17O", "quadrupole_coupling_size_MHz": 0.457, "highest_NQR_line_MHz": 0.132}, "O10": {"Vzz_1e21_V_per_m2": -1.12, "asymmetry": 0.48, "isotope": "17O", "quadrupole_coupling_size_MHz": 0.695, "highest_NQR_line_MHz": 0.2}, "O11": {"Vzz_1e21_V_per_m2": -1.19, "asymmetry": 0.88, "isotope": "17O", "quadrupole_coupling_size_MHz": 0.737, "highest_NQR_line_MHz": 0.199}, "O12": {"Vzz_1e21_V_per_m2": -0.53, "asymmetry": 0.76, "isotope": "17O", "quadrupole_coupling_size_MHz": 0.329, "highest_NQR_line_MHz": 0.09}}}, "structure": {"cell": {"a": 6.885, "b": 3.571, "c": 13.528, "beta": 90.25}, "sites": [["Li", "1a", 0, 0, 0], ["Li", "1a", 0.493, 0, 0.2325], ["Li", "1b", 0.7472, 0.5, 0.5042], ["Sr", "1a", 0.0434, 0, 0.598], ["Sr", "1a", 0.5226, 0, 0.6489], ["Sr", "1b", 0.2064, 0.5, 0.1496], ["La", "1a", 0.3601, 0, 0.8963], ["La", "1a", 0.8732, 0, 0.3279], ["La", "1b", 0.3629, 0.5, 0.4091], ["La", "1b", 0.7031, 0.5, 0.0797], ["La", "1b", 0.8705, 0.5, 0.822], ["O", "1a", 0.0836, 0, 0.7824], ["O", "1a", 0.246, 0, 0.2981], ["O", "1a", 0.4459, 0, 0.0907], ["O", "1a", 0.6131, 0, 0.4573], ["O", "1a", 0.7473, 0, 0.9439], ["O", "1a", 0.9262, 0, 0.1419], ["O", "1b", 0.1218, 0.5, 0.9701], ["O", "1b", 0.3097, 0.5, 0.5758], ["O", "1b", 0.5013, 0.5, 0.8088], ["O", "1b", 0.6271, 0.5, 0.2585], ["O", "1b", 0.7991, 0.5, 0.6434], ["O", "1b", 0.9842, 0.5, 0.4282]], "relaxed_in": "r²SCAN", "starting_structure": "a calculated one from the Alexandria database"}, "ground_state": {"method": "r²SCAN", "program": "dft", "energy_above_hull_meV_per_atom": 25, "magnetic_order": "none"}, "notes_on_the_results": {"notes": ["Where the asymmetry is near 1, Vzz's sign and axis say little."]}, "run_times": {"this_property": ["r²SCAN single point with electric field gradients (23 atoms, 112 k-points): 18 s on 16 vCPUs (Intel Xeon)."]}}